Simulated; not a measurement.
{"formula": "KZrSnF7", "space_group": "Pmna", "property": "band gap", "method": {"name": "HSE06, without phonons or spin–orbit coupling, but for the values that name the coupling", "program": "dft"}, "notes": ["HSE06's band edges were sought on its k-mesh, at points where the ground state's bands lie at or near their edges, and where its own levels pointed to a narrower gap. So a place that symmetry doesn't fix is usually taken from those bands, and is only rough.", "The change that spin–orbit coupling makes to the gap is from HSE06 made self-consistent with it.", "Coordinates of k are in the reciprocal axes of the conventional cell."], "values": {"band_gap_eV": 5.23, "gap_type": "indirect", "valence_top_at": "Γ", "conduction_bottom_at": "near k = (0.33, 0.5, 0)", "least_direct_gap_eV": 5.43, "least_direct_gap_at": "near k = (0.02, 0.15, 0.02)", "band_gap_with_spin_orbit_eV": 5.22, "least_direct_gap_with_spin_orbit_eV": 5.42}, "structure": {"cell": {"a": 8.356, "b": 5.949, "c": 12.428}, "sites": [["K", "4g", 0.25, 0.2875, 0.25], ["Zr", "4h", 0, 0.2493, 0.5851], ["Sn", "4h", 0, 0.2601, 0.9078], ["F", "4e", 0.3559, 0, 0], ["F", "4h", 0, -0.0019, 0.6933], ["F", "4h", 0, 0.3729, 0.4275], ["F", "4h", 0, 0.3828, 0.0836], ["F", "4h", 0, 0.403, 0.7413], ["F", "8i", 0.2343, 0.346, 0.6087]], "relaxed_in": "r²SCAN", "starting_structure": "a measured one from the Crystallography Open Database"}, "ground_state": {"method": "r²SCAN", "program": "dft", "energy_above_hull_meV_per_atom": 0, "band_gap_eV": 4.35, "band_gap_with_spin_orbit_eV": 4.34, "magnetic_order": "none"}, "notes_on_the_results": {"on_the_method": {"known_error": "In our tests on ten ionic halides to which it gave 4 to 6 eV, HSE06 was 1.1 to 2.6 eV narrower than the measured band gap."}}, "run_times": {"this_property": ["HSE06 single point with band energies (40 atoms, 18 k-points, bands at 8 k-points): 47 s on 32 vCPUs (AMD EPYC).", "HSE06 single point with band energies (40 atoms, 8 k-points, bands at 2 k-points): 37 s on 16 vCPUs (AMD EPYC).", "HSE06+SOC single point with band energies (40 atoms, 8 k-points, bands at 2 k-points): 2.4 min on 32 vCPUs (AMD EPYC).", "Together these used 1.8 vCPU-hours."]}}